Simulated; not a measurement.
{"formula": "YCu7O12", "space_group": "Im-3", "property": "infrared spectrum", "method": {"name": "r²SCAN, from the harmonic vibrations at Γ and the Born charges, with those charges from Berry phases, and with the electronic permittivity in PBEsol+U (U = 7 eV on Cu)", "program": "dft", "known_error": "In our tests of r²SCAN on 200 measured infrared and Raman lines of 41 crystals, half of the frequencies were within 1.6% and nine in ten within 7%, soft ones worst, but no intensity was compared with a measurement; none of those tests was on a magnet."}, "notes": ["By symmetry, the optical modes are 2Ag + 2Eg + 4Tg, seen in Raman spectra alone; 11Tu, seen in infrared spectra alone; and 2Au + 2Eu, seen in neither.", "The lines are at their harmonic, transverse frequencies. Stability away from Γ wasn't calculated. Intensities are areas, averaged over directions and for a mole of the formula as it's written. A relative one has the largest as 100, and is null where symmetry forbids the line. Only the main shares of the kinetic energy are given. A line with no motion named may still stretch bonds.", "The remaining notes are on the crystal's structure and ground state.", "r²SCAN can choose the wrong magnetic order, or give one to a crystal that really has none."], "caution": "Some of these results are doubtful; see the notes after them.", "values": {"infrared_active_lines": 11, "strongest_line_cm-1": 559, "its_intensity_km_per_mol": 10511, "total_intensity_km_per_mol": 13428, "highest_polar_longitudinal_frequency_cm-1": 632, "lines": [{"frequency_cm-1": 131, "symmetry": "Tu", "relative_intensity": 5, "raman_active": false, "kinetic_energy": "Y 76%, Cu 20%"}, {"frequency_cm-1": 163, "symmetry": "Tu", "relative_intensity": 0, "raman_active": false, "kinetic_energy": "Cu 86%"}, {"frequency_cm-1": 188, "symmetry": "Tu", "relative_intensity": 0, "raman_active": false, "kinetic_energy": "Cu 67%, O 30%"}, {"frequency_cm-1": 201, "symmetry": "Eu", "relative_intensity": null, "raman_active": false, "kinetic_energy": "Cu 90%"}, {"frequency_cm-1": 211, "symmetry": "Au", "relative_intensity": null, "raman_active": false, "kinetic_energy": "Cu 85%"}, {"frequency_cm-1": 220, "symmetry": "Tg", "relative_intensity": null, "raman_active": true, "kinetic_energy": "O 100%"}, {"frequency_cm-1": 254, "symmetry": "Tu", "relative_intensity": 0, "raman_active": false, "kinetic_energy": "Cu 86%"}, {"frequency_cm-1": 298, "symmetry": "Tu", "relative_intensity": 9, "raman_active": false, "kinetic_energy": "Cu 56%, O 43%"}, {"frequency_cm-1": 316, "symmetry": "Tu", "relative_intensity": 0, "raman_active": false, "kinetic_energy": "Cu 79%, O 18%"}, {"frequency_cm-1": 341, "symmetry": "Eg", "relative_intensity": null, "raman_active": true, "kinetic_energy": "O 100%"}, {"frequency_cm-1": 351, "symmetry": "Tu", "relative_intensity": 0, "raman_active": false, "kinetic_energy": "Cu 57%, O 43%"}, {"frequency_cm-1": 408, "symmetry": "Tu", "relative_intensity": 9, "raman_active": false, "kinetic_energy": "O 61%, Cu 39%"}, {"frequency_cm-1": 428, "symmetry": "Tg", "relative_intensity": null, "raman_active": true, "kinetic_energy": "O 100%", "motion": "stretches Cu–O"}, {"frequency_cm-1": 451, "symmetry": "Ag", "relative_intensity": null, "raman_active": true, "kinetic_energy": "O 100%"}, {"frequency_cm-1": 473, "symmetry": "Tg", "relative_intensity": null, "raman_active": true, "kinetic_energy": "O 100%", "motion": "stretches Cu–O"}, {"frequency_cm-1": 555, "symmetry": "Tg", "relative_intensity": null, "raman_active": true, "kinetic_energy": "O 100%", "motion": "stretches Cu–O"}, {"frequency_cm-1": 558, "symmetry": "Ag", "relative_intensity": null, "raman_active": true, "kinetic_energy": "O 100%", "motion": "stretches Cu–O"}, {"frequency_cm-1": 559, "symmetry": "Tu", "relative_intensity": 100, "raman_active": false, "kinetic_energy": "O 83%, Cu 17%", "motion": "stretches Cu–O"}, {"frequency_cm-1": 565, "symmetry": "Eu", "relative_intensity": null, "raman_active": false, "kinetic_energy": "O 90%", "motion": "stretches Cu–O"}, {"frequency_cm-1": 568, "symmetry": "Au", "relative_intensity": null, "raman_active": false, "kinetic_energy": "O 85%", "motion": "stretches Cu–O"}, {"frequency_cm-1": 602, "symmetry": "Eg", "relative_intensity": null, "raman_active": true, "kinetic_energy": "O 100%", "motion": "stretches Cu–O"}, {"frequency_cm-1": 607, "symmetry": "Tu", "relative_intensity": 3, "raman_active": false, "kinetic_energy": "O 79%, Cu 21%", "motion": "stretches Cu–O"}, {"frequency_cm-1": 632, "symmetry": "Tu", "relative_intensity": 0, "raman_active": false, "kinetic_energy": "O 89%", "motion": "stretches Cu–O"}]}, "structure": {"cell": {"a": 7.227}, "sites": [["Y", "2a", 0, 0, 0], ["Cu", "6b", 0, 0.5, 0.5], ["Cu", "8c", 0.25, 0.25, 0.25], ["O", "24g", 0, 0.1691, 0.3075]], "relaxed_in": "r²SCAN", "starting_structure": "a calculated one from the Materials Project"}, "ground_state": {"method": "r²SCAN", "program": "dft", "energy_above_hull_meV_per_atom": 24, "magnetic_order": "antiferromagnetic"}, "notes_on_the_results": {"notes": ["HSE06 gave no electronic permittivity. The response to a field didn't converge with the k-points of our usual mesh, and no finer one was run. So PBEsol stood in for HSE06, with a U of 7 eV on Cu. In our tests PBEsol+U's value was 8 to 34% above HSE06's in seven magnets, and 81% in one with a narrow gap, so it doesn't compare well with another crystal's in HSE06.", "The Born charges, as means over directions and each element's atoms, are 4.01 for Y, 2.76 for Cu and −1.94 for O. A flat surface's strongest phonon polariton, at which the permittivity is −1, lies at 579 cm⁻¹.", "The remaining notes are on the crystal's structure and ground state.", "Without a U, the gap in r²SCAN of a compound with moments on an open d shell can be several times too narrow."]}, "run_times": {"this_property": ["r²SCAN finite-difference Γ-point phonons with their ground state (40 atoms, 5×5×5 k-mesh, spin-polarised): 22 min on 16 vCPUs (AMD EPYC).", "r²SCAN single point with Berry-phase polarisation, 9 runs (40 atoms, 5×5×5 k-mesh, spin-polarised): 2.5 to 22 min each on 16 vCPUs, summing to 81 min.", "HSE06 single point (40 atoms, 3×3×3 k-mesh, spin-polarised): 74 s on 16 vCPUs (AMD EPYC).", "HSE06 DFPT permittivity and Born charges with their ground state (40 atoms, 3×3×3 k-mesh, spin-polarised): 25 min on 32 vCPUs (AMD EPYC).", "PBEsol+U single point, 6 runs (40 atoms, 32 k-points, spin-polarised): 23 to 62 s each on 4 vCPUs (AMD EPYC), summing to 4.7 min.", "PBEsol+U single point (40 atoms, 5×5×5 k-mesh, spin-polarised): 54 s on 16 vCPUs (Intel Xeon).", "PBEsol+U search for the lowest filling of the orbitals (40 atoms, 2×2×2 k-mesh, spin-polarised, light settings): 52 s on 4 vCPUs (AMD EPYC).", "PBEsol+U single point with band energies, 4 runs (40 atoms, 5×5×5 k-mesh, spin-polarised): from 15 s (bands at 25 k-points) to 28 s (bands at 33 k-points) on 16 vCPUs (AMD EPYC), summing to 90 s.", "PBEsol+U DFPT permittivity and Born charges with their ground state (40 atoms, 5×5×5 k-mesh, 10×10×10 k-mesh for the field's response in a reduced basis, spin-polarised): 8.1 min on 32 vCPUs (AMD EPYC).", "Together these used 46 vCPU-hours."]}}